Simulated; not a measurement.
{"material": "amorphous Ti₇₈Hf₂₂ oxide", "nominal_atomic_percent": {"Hf": 7.33, "O": 66.67, "Ti": 26.0}, "how_its_cells_were_made": "The learned potential PET-MAD-S 1.6 cooled 6 melts of about 100 atoms (starting temperature 2900 to 3300 K) at 65 to 72 K/ps, with its pressure corrected to DFT's, to 45% of their starting temperature, and then to 300 K in a few ps. VASP, in r²SCAN+rVV10 without spin, then relaxed each glass's atoms and volume at 0 K. Springs kept the hot anions from pairing. So fast a quench leaves more disorder than a real glass has, and the composition may really crystallise or unmix.", "cell": "Number 1 of 6. One cell's values scatter about the glass's.", "atoms_in_the_cell": {"Hf": 7, "O": 66, "Ti": 26}, "structure": {"method": "A learned potential's quench, last relaxed in r²SCAN+rVV10 by our DFT code.", "cubic_cell_side_angstrom": 10.319, "positions_angstrom": {"Hf": [[7.3, 7.08, 5.17], [1.03, 9.93, 9.05], [7.87, 4.33, 7.44], [6.86, 1.06, 0.79], [2.88, 4.64, 1.1], [2.01, 2.83, 3.89], [4.2, 7.99, 3.26]], "O": [[8.57, 2.26, 0.94], [4.41, 4.3, 6.57], [8.65, 10.11, 3.78], [5.77, 1.08, 4.99], [7.94, 9.66, 1.13], [4.87, 0.47, 0.4], [9.04, 2.64, 7.98], [3.84, 6.51, 1.68], [0.01, 2.88, 4.75], [6.17, 5.28, 8.21], [6.18, 0.45, 2.64], [3.76, 2.5, 4.87], [6.79, 2.67, 6.92], [3.12, 2.67, 0.39], [5.76, 3.57, 4.38], [10.27, 7.84, 2.5], [1.31, 3.6, 2.14], [3.27, 6.54, 7.34], [2.3, 4.63, 5.09], [3.46, 1.47, 2.72], [0.52, 5.84, 8.27], [7.27, 8.22, 9.32], [9.1, 0.16, 9.08], [0.48, 1.35, 2.88], [9.4, 4.71, 1.43], [1.04, 6.71, 5.97], [9.2, 6.96, 0.28], [9.92, 5.77, 3.76], [2.8, 4.64, 9.11], [8.08, 6.57, 7.37], [9.17, 7.78, 5.46], [7.83, 7.4, 3.21], [3.6, 4.15, 2.94], [4.88, 7.06, 9.46], [4.9, 4.69, 0.23], [8.51, 4.7, 9.32], [5.71, 8.12, 1.85], [6.11, 2.74, 1.72], [2.2, 7.38, 3.41], [2.94, 0.58, 9.3], [2.89, 9.27, 1.79], [7.04, 5.64, 1.55], [0.92, 9.37, 4.8], [2.18, 9.17, 7.39], [0.3, 9.07, 0.47], [1.6, 1.34, 5.42], [1.39, 6.1, 0.83], [7.57, 5.11, 5.36], [4.44, 2.57, 8.37], [1.15, 1.13, 0.39], [4.18, 0.73, 6.79], [1.7, 3.45, 7.34], [6.12, 8.78, 4.37], [9.71, 4.42, 6.45], [7.07, 10.08, 6.81], [2.32, 8.22, 9.77], [10.05, 8.44, 8.28], [3.73, 9.24, 4.89], [9.38, 0.94, 6.21], [6.62, 1.11, 9.09], [0.98, 1.36, 8.05], [8.16, 3.48, 3.35], [4.94, 6.38, 4.27], [0.64, 3.51, 9.99], [5.9, 7.71, 6.51], [4.86, 9.2, 8.14]], "Ti": [[0.59, 7.51, 4.27], [1.56, 7.9, 1.34], [3.13, 0.74, 1.07], [2.44, 10.09, 5.84], [10.08, 5.25, 9.91], [4.75, 0.63, 8.79], [8.85, 8.81, 10.03], [9.16, 4.38, 4.6], [4.29, 4.7, 4.62], [7.64, 3.85, 1.72], [8.99, 6.46, 2.05], [0.15, 2.54, 6.73], [2.08, 2.59, 9.12], [3.44, 7.96, 8.42], [0.15, 2.37, 1.3], [5.46, 6.55, 0.87], [8.09, 1.03, 7.73], [2.0, 5.28, 6.88], [5.2, 2.03, 3.48], [9.88, 7.11, 7.14], [5.0, 2.49, 6.33], [6.38, 7.19, 8.19], [10.11, 0.58, 4.47], [4.57, 4.4, 8.75], [7.26, 9.27, 2.91], [5.54, 9.75, 5.99]]}}, "density": {"method": "The volume that VASP's r²SCAN+rVV10 gave after the learned potential's quench.", "known_error": "It was 4% from the measured density (root mean square) in 45 oxide glasses and dense films.", "g_per_cm3": 5.36}, "thermal_conductivity": {"method": "Calculated by the harmonic theory of Allen and Feldman, in r²SCAN+rVV10 without spin, by our plane-wave PAW DFT code. That relaxed the cell's atoms again at its volume, to 0.003 eV/Å, and found its force constants by perturbation theory, at 500 eV and Γ. They were interpolated to 4×4×4 wavevectors, with the long-ranged forces of the Born charges. A mode's diffusivity sums its couplings to the others by the heat flux, and we gave that sum's delta function a Gaussian's standard deviation of 1.2 meV, which is four spacings of the lower half of the modes. The modes have Bose–Einstein statistics, and the structure is frozen at every temperature. Anharmonicity, the long free paths of sound waves, any electrons' heat and a film's interfaces are left out.", "known_error": "It usually reads low, and it failed its check on films. For about 55 bulk oxide glasses at room temperature, it gave a median 0.8 of the measured value, and 0.65 to 1.1 for eight in ten. About a quarter of those were measured as diffusivities, which we multiplied by our own heat capacities. For 19 oxide and nitride films the median was 0.8 too, but that range was 0.5 to 1.6, and it predicted the changes between one laboratory's films no better than assuming none. In–Zn and In–Ga–Zn oxides read 0.45 to 0.75, and no oxide of Hf or Zr could be checked. Other temperatures are nearly unchecked, and the cold values can be much lower still, as Si₃N₄'s was at 100 K.", "at_300_k_w_per_m_k": 1.14, "along_x_y_and_z_at_300_k_w_per_m_k": [1.11, 1.09, 1.2], "by_temperature_w_per_m_k": {"100 K": 0.476, "150 K": 0.723, "200 K": 0.908, "250 K": 1.04, "300 K": 1.14, "400 K": 1.25, "500 K": 1.32, "600 K": 1.36}}, "dielectric_response": {"method": "Perturbation theory in r²SCAN+rVV10 by our DFT code, on a shifted 2×2×2 mesh, with the ions' part from the harmonic modes at Γ. One soft mode can dominate that part in a cell.", "known_error": "These weren't themselves checked against measurements. In 356 oxide cells both constants were a median 2% above those of a method in VASP, whose static constant erred by about 25% against measured oxides. That one was 1.6 to 1.8 times too high for five of nine films with much La or Zr, and only 0.4 to 0.6 of the four highest measured constants, those of Nb₂O₅, SrTa₂O₆, LaLuO₃ and a bismuth borate.", "electronic_dielectric_constant": 5.62, "static_dielectric_constant": 34.2, "mean_born_charges_e": {"Hf": 5.39, "O": -2.67, "Ti": 5.32}}, "run_times": ["r²SCAN+rVV10 relaxation, perturbation theory with a field and Allen–Feldman sums in our DFT code (99 atoms): 584 s on 16 vCPUs (AMD EPYC)."]}